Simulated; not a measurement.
{"property": "XPS core-level shifts at a defect", "host": "α-quartz SiO₂", "formula": "SiO2", "space_group": "P3_221", "defect": "C on a site of Si next to Ga on a site of Si", "symbol": "C_Si–Ga_Si(-1)", "charge": -1, "series": ["Core-level shifts of C in α-quartz SiO₂", "Core-level shifts of Ga in α-quartz SiO₂", "Core-level shifts of the host's atoms around a guest on a site of Si next to Ga on a site of Si in α-quartz SiO₂"], "method": "Every value is calculated by DFT, and not measured, in the plane-wave PAW program VASP 6.6.1. The cell has 144 sites, on a lattice from r²SCAN in our DFT code, with one mean-value k-point, a cutoff of 410 eV, a finer grid for the density than usual and the PAW files C, Ga_d_GW, O and Si_GW. The start is the lowest state of this charge in an earlier search of many sites, shapes and spins, in r²SCAN and HSE06. Its relaxation is in the meta-GGA r²SCAN, as a closed shell. That state's bonds, charges and core levels are used to choose at most three atoms, within 5.5 Å of the defect. On that structure, r²SCAN, the screened hybrid HSE06 and the GGA PBEsol give each one's binding energy as the difference of two total energies (ΔSCF), without and with a whole core hole. Its electron leaves the cell, the valence electrons relax, and the atoms and the other core electrons are held. The hole has no spin, and there is no spin–orbit coupling. Such an energy holds a constant of the PAW file, so only its shift is given, from a reference in the same supercell. Our own code aligns each cell with the perfect one by its far atoms' core levels, and takes out the potential of a charged defect's images, as Kumagai and Oba's point charges (Phys. Rev. B 89, 195205) in the crystal's calculated static permittivity. Bader charges are from critic2, with the smooth valence density summed in the whole density's basins, so they can differ from all-electron ones. The warm-ups start from neutral atoms' density, which in a charged cell draws a harmless warning from VASP's mixer (BRMIX).", "definitions": "A positive shift is to a higher binding energy. It's that between two peaks of one sample, with one Fermi level, in the limit of few defects. A defect that moves the Fermi level also moves all the peaks together, which isn't counted. A charged defect's own potential is counted, with no screening by free carriers or by a nearby defect of the other sign. The initial-state part is from the Kohn–Sham core level in the ground state, and the screening part is the rest, which is negative where the electrons screen the hole better than at the reference. The final state is the one that an SCF with a closed shell reached, and there are no satellites, widths or intensities. Few atoms lie beside a dilute defect, so a shift doesn't show that its peak could be seen. A small v is a vacancy.", "lab_check": "This method missed its lab check, whose mark was a mean miss of 25%. On 36 shifts of a host's atom with one or two known bonds changed, r²SCAN's mean miss was 0.63 eV, or 56% of the measured shifts' mean size (59% in HSE06 and 52% in PBEsol). Of the 34 that were measured at 0.3 eV or more, it gave 33 the right sign and 1 almost no shift, but it gave the smaller shift of Si–H in silicon the wrong sign. All are lines of O, C, Si, Ge or As, so no metal's line was checked, and none was measured at a lone defect in a bulk crystal. They are of the same bond at a surface, at an interface or in a film, where its strain, screening and charge differ. Our shift was too large in 13 of the 14 where our defect was charged (mostly O–H), and too small in 15 of the 22 where it was neutral. On 6 shifts between two forms of a guest, mostly in heavily doped or implanted samples, r²SCAN's mean miss was 2.55 eV (89%), with every sign right. Most of that miss is from two shifts in SiO₂ between forms of opposite charge, which it made about 2.5 times too large.", "known_error": "In our tests in r²SCAN, a cell about twice as large moved 35 shifts at 16 charged defects by a mean 0.02 eV (1.5% of their mean size) and at most 0.08, and 12 shifts at 6 neutral ones by a mean 0.04 eV (6%) and at most 0.15, at a deep defect in silicon. A cutoff of 600 eV with harder PAW files for the light elements moved 20 shifts by a mean 0.01 eV (0.7%). Like atoms' core levels in the perfect cells differ by up to 0.04 eV, and mostly by under 0.01, so a shift of under 0.1 eV means little. Searching 61 defects again, with three times the random moves, found a lower state at 7 of their 183 stable charges (4%).", "lines": [{"line": "C 1s", "atom": "C1", "which": "the defect's own C", "neighbours_in_r²SCAN": "4 O at 1.33 to 1.43 Å", "Bader_charge_in_r²SCAN_e": 2.3, "against": "the line of C_Si(0) in the same crystal", "shift_eV": {"r²SCAN": -1.56, "HSE06": -1.55, "PBEsol": -1.52}, "agreement_between_methods": "The three methods agree on the sign. They span 0.04 eV, or 3% of their mean size.", "parts_in_r²SCAN_eV": {"initial_state": -1.5, "screening": -0.06}, "alignment_and_images_included_in_r²SCAN_eV": -0.72, "reference_sites_in_r²SCAN": [{"neighbours": "4 O at 1.39 to 1.40 Å", "Bader_charge_e": 2.34}]}, {"line": "Ga 2p", "atom": "Ga2", "which": "the defect's own Ga", "neighbours_in_r²SCAN": "4 O at 1.81 to 1.85 Å", "Bader_charge_in_r²SCAN_e": 2.01, "against": "the line of Ga_Si(-1) in the same crystal", "shift_eV": {"r²SCAN": 0.33, "HSE06": 0.34, "PBEsol": 0.31}, "agreement_between_methods": "The three methods agree on the sign. They span 0.03 eV, or 9% of their mean size.", "parts_in_r²SCAN_eV": {"initial_state": 0.35, "screening": -0.02}, "alignment_and_images_included_in_r²SCAN_eV": -0.03, "reference_sites_in_r²SCAN": [{"neighbours": "4 O at 1.81 to 1.82 Å", "Bader_charge_e": 2.0}]}, {"line": "O 1s", "atom": "O3", "which": "the O whose bonds the defect changes most, or one of several such, which is on or near a site of its own, 1.3 Å from the nearest part of the defect", "neighbours_in_r²SCAN": "1 C at 1.33 Å and 1 Ga at 1.85 Å", "Bader_charge_in_r²SCAN_e": -1.27, "against": "the line of O in the perfect crystal", "shift_eV": {"r²SCAN": -1.53, "HSE06": -1.54, "PBEsol": -1.47}, "agreement_between_methods": "The three methods agree on the sign. They span 0.07 eV, or 5% of their mean size.", "parts_in_r²SCAN_eV": {"initial_state": -1.19, "screening": -0.34}, "alignment_and_images_included_in_r²SCAN_eV": -0.78, "reference_sites_in_r²SCAN": [{"neighbours": "2 Si at 1.61 to 1.62 Å", "Bader_charge_e": -1.63}]}], "structure_in_r²SCAN": {"shape": "One C lies on a 4-fold site of Si, with 4 O at 1.33 to 1.43 Å. One Ga lies on a 4-fold site of Si, with 4 O at 1.81 to 1.85 Å. Those two atoms are 2.92 Å apart.", "largest_force_eV_per_Å": 0.03, "triplet_above_the_closed_shell_at_this_structure_and_k_point_eV": 6.45, "nearest_and_most_shifted_atoms": {"columns": "atom, x, y and z (Å from the defect's middle), Bader charge (e), and initial-state shift (eV; C 1s, Ga 2p, O 1s and Si 2p) from its own site in the perfect crystal, or for one of the defect's own atoms from its reference", "rows": ["C1 -0.486 1.088 0.847 +2.30 -1.50", "Ga2 0.486 -1.088 -0.847 +2.01 +0.35", "O3 -0.596 0.263 -0.194 -1.27 -1.19", "O4 0.841 1.256 1.296 -1.41 -0.52", "O5 -0.967 2.376 0.487 -1.39 -0.47", "O6 -1.232 0.628 1.973 -1.39 -0.52", "O7 1.560 -1.728 0.460 -1.50 -1.81", "O8 1.542 -0.571 -2.231 -1.50 -1.88", "O9 -0.574 -2.387 -1.552 -1.50 -1.81", "Si10 -1.752 2.947 -0.834 +3.25 -0.47", "Si11 -2.731 0.850 2.557 +3.25 -0.53", "Si12 1.840 0.844 2.518 +3.26 -0.50", "Si13 2.065 0.808 -2.797 +3.25 -1.31", "Si14 2.095 -3.149 0.900 +3.25 -1.20", "Si15 -0.475 -3.406 -2.766 +3.24 -1.16", "O16 -3.767 1.307 1.403 -1.63 -0.55", "O17 2.118 1.948 -1.639 -1.63 -0.95"]}, "references": {"C_Si(0)": "One C lies on a 4-fold site of Si, with 4 O at 1.39 to 1.40 Å.", "Ga_Si(-1)": "One Ga lies on a 4-fold site of Si, with 4 O at 1.81 to 1.82 Å."}, "primitive_cell_Å": ["4.9192 0.0000 0.0000", "-2.4596 4.2602 0.0000", "0.0000 0.0000 5.4160"], "supercell_matrix": [[-2, 1, 0], [-2, -3, 0], [2, 1, 2]], "nearest_image_Å": 13}, "run_times": ["r²SCAN relaxation in VASP, with core levels and a triplet's single point, 3 runs (144 atoms): 969 to 1,478 s each on 16 vCPUs (AMD EPYC).", "r²SCAN relaxation of the perfect cell in VASP, with core levels (144 atoms): 308 s on 16 vCPUs (AMD EPYC).", "r²SCAN single point in VASP, and its Bader charges in critic2, 4 runs (144 atoms): 293 to 500 s each on 16 vCPUs (AMD EPYC).", "r²SCAN single points without a core hole and with each, in VASP, from a semilocal warm-up, 4 runs (144 atoms): 243 to 946 s each on 16 vCPUs (AMD EPYC, Intel Xeon).", "HSE06 single point without a core hole, in VASP, from a semilocal warm-up, 4 runs (144 atoms): 655 to 994 s each on 16 vCPUs (AMD EPYC, Intel Xeon).", "HSE06 single point with a core hole, in VASP, from a semilocal warm-up, 6 runs (144 atoms): 522 to 898 s each on 16 vCPUs (AMD EPYC, Intel Xeon).", "PBEsol single points without a core hole and with each, in VASP, from a semilocal warm-up, 4 runs (144 atoms): 141 to 484 s each on 16 vCPUs (AMD EPYC, Intel Xeon).", "PBEsol single point without a core hole, in VASP, from a semilocal warm-up (144 atoms): 79 s on 16 vCPUs (Intel Xeon)."]}